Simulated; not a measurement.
{"formula": "BaBiVO5", "space_group": "P-1", "property": "refractive index and optical absorption", "method": {"name": "r²SCAN by independent particles, moved to HSE06's gap, without excitons, local fields, phonons or spin–orbit coupling", "program": "dft", "known_error": "In our tests on 54 crystals with direct gaps over 1.2 eV, it missed the refractive index measured below the gap by 3% on average, while Abbe numbers were about a quarter too high, and absorption near the edge was often only half the measured."}, "notes": ["If p, d or f levels of Bi form a band edge, spin–orbit coupling mixes them, which can brighten a weak or forbidden transition, though not one that parity forbids.", "The onsets share the error of HSE06's gap. In our tests on 35 oxides of early transition metals to which it gave over 4 eV, HSE06's gap was always wider than the measured one, mostly an edge of absorption, by 1.0 eV on average.", "Coordinates of k are in the reciprocal axes of the conventional cell.", "The remaining notes are on the crystal's structure and ground state.", "With spin–orbit coupling a gap in r²SCAN is usually too narrow, so it needn't be nearer the real one than the gap without."], "caution": "Some of these results are doubtful; see the notes after them.", "structure": {"cell": {"a": 6.182, "b": 7.26, "c": 7.247, "alpha": 106.83, "beta": 101.57, "gamma": 109.85}, "sites": [["Ba", "2i", 0.1899, 0.3349, 0.1258], ["Bi", "2i", 0.3939, 0.9572, 0.7473], ["V", "2i", 0.1756, 0.3571, 0.652], ["O", "2i", 0.0369, 0.1827, 0.4018], ["O", "2i", 0.0339, 0.6413, 0.2328], ["O", "2i", 0.2737, 0.9685, 0.9989], ["O", "2i", 0.3432, 0.6066, 0.6607], ["O", "2i", 0.3814, 0.2949, 0.7927]], "relaxed_in": "r²SCAN", "starting_structure": "a guess, made by putting other elements into another crystal's structure, and relaxing or resizing it with learned potentials"}, "values": {"refractive_index_at_long_wavelengths": 2.03, "electronic_permittivity": 4.1, "refractive_index_at_589_nm": 2.09, "refractive_index_at_589_nm_by_polarisation": {"at 34° from a": 2.05, "at 33° from b": 2.07, "at 44° from c": 2.13}, "birefringence_at_long_wavelengths": 0.066, "birefringence_at_589_nm": 0.081, "abbe_number": 24, "onset_of_direct_absorption_at_1_per_μm_eV": 4.32, "onset_above_band_gap_eV": 0.17, "onset_of_direct_absorption_at_10_per_μm_eV": 4.58, "direct_absorption_at_589_nm_per_μm": 0, "efficiency_of_an_ideal_solar_cell_0.5_μm_thick_by_direct_absorption_percent": 0.0}, "ground_state": {"method": "r²SCAN", "program": "dft", "energy_above_hull_meV_per_atom": 0, "magnetic_order": "none"}, "notes_on_the_results": {"notes": ["Every transition is moved up by 0.87 eV, which makes the least direct gap 4.32 eV, as in HSE06. The band gap in HSE06 is 4.15 eV, and without phonons nothing is absorbed between the two.", "The transition across r²SCAN's least direct gap, at a point near k = (−0.38, 0.2, 0.07), is weak: its Kane energy 2|p|²/m is 0.21 eV, as a mean over polarisations. The first transition at that point whose mean Kane energy is 1 eV or more lies 1.62 eV higher.", "The polarisations' onsets lie close together: their spread, from where one reaches 1 per μm to where all do, is 0.08 eV.", "Up to 11 eV, the mean ε₂, smoothed, has a peak of 6.1 at 7.6 eV.", "Spin–orbit coupling, which is left out, narrows the least direct gap by 0.17 eV, and may move the onsets by as much.", "The remaining notes are on the crystal's structure and ground state.", "Without spin–orbit coupling, a wide gap in r²SCAN of an oxide of Bi is typically within about 10% of the measured edge of absorption."]}, "run_times": {"this_property": ["HSE06 single point with band energies (16 atoms, 3×3×3 k-mesh, bands at 9 k-points): 27 s on 16 vCPUs (AMD EPYC).", "r²SCAN single point with independent-particle optics, 2 runs (16 atoms, 80 k-points): 15 s (1 k-point for the optics, 48 empty bands) and 3.6 min (76 empty bands) on 16 vCPUs (AMD EPYC).", "Together these used 69 vCPU-minutes."]}}